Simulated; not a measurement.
{"formula": "C14H6Br2S4", "space_group": "P2_1/c", "property": "electric field gradients and quadrupole couplings", "method": {"name": "r²SCAN+rVV10", "program": "dft", "known_error": "In our tests on 74 crystals, 83 quadrupole couplings of various elements lay typically 10% from the measured ones, and within 25% four times in five, though small ones can be far off."}, "notes": ["The gradients are for atoms at rest. Vzz is the tensor's principal value of largest size. A coupling is the size of eQVzz/h, for the isotope's tabulated quadrupole moment Q (Stone, IAEA, INDC(NDS)-0833, 2021). A site's number counts its element's sites in the structure's order.", "Our tests had no ²H. Where water or a CH₃, NH₃ or NH₄ group turns, a measured coupling is an average, and can be far smaller."], "caution": "Some of these results are doubtful; see the notes after them.", "values": {"sites": {"C1": {"Vzz_1e21_V_per_m2": 2.13, "asymmetry": 0.04}, "C2": {"Vzz_1e21_V_per_m2": 1.83, "asymmetry": 0.28}, "C3": {"Vzz_1e21_V_per_m2": -2.15, "asymmetry": 0.17}, "C4": {"Vzz_1e21_V_per_m2": -1.71, "asymmetry": 0.62}, "C5": {"Vzz_1e21_V_per_m2": 1.68, "asymmetry": 0.96}, "C6": {"Vzz_1e21_V_per_m2": -1.42, "asymmetry": 0.63}, "C7": {"Vzz_1e21_V_per_m2": 2.83, "asymmetry": 0.32}, "H1": {"Vzz_1e21_V_per_m2": 2.86, "asymmetry": 0.08, "isotope": "2H", "quadrupole_coupling_size_MHz": 0.198, "highest_NQR_line_MHz": 0.153}, "H2": {"Vzz_1e21_V_per_m2": 2.95, "asymmetry": 0.08, "isotope": "2H", "quadrupole_coupling_size_MHz": 0.204, "highest_NQR_line_MHz": 0.157}, "H3": {"Vzz_1e21_V_per_m2": 2.93, "asymmetry": 0.06, "isotope": "2H", "quadrupole_coupling_size_MHz": 0.202, "highest_NQR_line_MHz": 0.155}, "S1": {"Vzz_1e21_V_per_m2": 18.8, "asymmetry": 0.92, "isotope": "33S", "quadrupole_coupling_size_MHz": 31.5, "highest_NQR_line_MHz": 17.8}, "S2": {"Vzz_1e21_V_per_m2": 16.9, "asymmetry": 0.5, "isotope": "33S", "quadrupole_coupling_size_MHz": 28.3, "highest_NQR_line_MHz": 14.7}, "Br": {"Vzz_1e21_V_per_m2": 76.8, "asymmetry": 0.06, "Vzz_axis": "towards a neighbouring C", "isotope": "79Br", "quadrupole_coupling_size_MHz": 573, "highest_NQR_line_MHz": 287}}}, "structure": {"cell": {"a": 3.868, "b": 11.759, "c": 15.354, "beta": 94.33}, "sites": [["C", "4e", 0.0082, 0.0184, 0.3773], ["C", "4e", 0.0413, 0.0206, 0.7095], ["C", "4e", 0.1347, 0.6237, 0.1117], ["C", "4e", 0.2229, 0.5554, 0.2647], ["C", "4e", 0.33, 0.5379, 0.3552], ["C", "4e", 0.441, 0.0556, 0.0007], ["C", "4e", 0.4956, 0.6081, 0.4175], ["H", "4e", 0.0547, 0.6015, 0.7684], ["H", "4e", 0.1322, 0.6745, 0.0531], ["H", "4e", 0.1514, 0.5279, 0.9293], ["S", "4e", 0.2534, 0.0962, 0.9006], ["S", "4e", 0.327, 0.6759, 0.207], ["Br", "4e", 0.3676, 0.241, 0.6005]], "relaxed_in": "r²SCAN+rVV10", "starting_structure": "a measured one from the Crystallography Open Database"}, "ground_state": {"method": "r²SCAN+rVV10", "program": "dft", "energy_above_hull_meV_per_atom": 237, "magnetic_order": "none"}, "notes_on_the_results": {"notes": ["Among the atoms of Br, Vzz lies along 2 different directions.", "By Löwdin's projections, Br's p orbital along the axis of Vzz holds 1.18 electrons, and the two across it 1.93 each on average. These counts move charge from anions to cations, so they compare only between sites with like neighbours, and to about 0.03 electron. In our tests such counts followed large changes of a gradient, but not always those of about 10%.", "Where the asymmetry is near 1, Vzz's sign and axis say little.", "The remaining notes are on the crystal's structure and ground state.", "In our tests on crystals of molecules, so narrow a gap in r²SCAN+rVV10 was typically 25 to 40% narrower than HSE06's, which may itself be too narrow."]}, "run_times": {"this_property": ["r²SCAN+rVV10 single point with electric field gradients (52 atoms, 64 k-points): 20 s on 16 vCPUs (AMD EPYC).", "r²SCAN+rVV10 single point (52 atoms, 64 k-points): 39 s on 16 vCPUs (AMD EPYC).", "Together these used 16 vCPU-minutes."]}}